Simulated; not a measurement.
{"formula": "SrMgSnSe4", "space_group": "Fdd2", "property": "the gap and the moments in a hybrid functional", "method": {"name": "a hybrid functional, starting from the crystal as relaxed in r²SCAN+rVV10", "program": "dft", "settings": {"hybrid": "r2SCAN0"}, "run_in": "r²SCAN0", "as_run": ["The DFT code calculated the crystal as relaxed in r²SCAN+rVV10, with no atom moved, in r²SCAN0, which has 25% exact exchange at every range, with the rest of exchange and correlation from r²SCAN."], "in_general": "Bands and any moments are made self-consistent in the hybrid from the ground state's magnetic order, with atoms held and without spin–orbit coupling. The less a crystal screens, the more exact exchange it needs. In our tests against 125 nonmagnetic solids' measured gaps, HSE06 was mostly nearer where PBE0 gave under 5 eV, which averaged 0.5 too wide. PBE0 was nearer above. Beyond 6.5 eV both fell short. The DFT code gives the levels and the moments, and our own scripts find the band edges among them."}, "notes": ["The DFT code calculated the crystal as relaxed in r²SCAN+rVV10, with no atom moved, in r²SCAN0, which has 25% exact exchange at every range, with the rest of exchange and correlation from r²SCAN."], "structure": {"cell": {"a": 21.787, "b": 21.918, "c": 13.425}, "sites": [["Sr", "8a", 0, 0, 0], ["Sr", "8a", 0, 0, 0.496], ["Sr", "16b", 0.0018, 0.2473, 0.9976], ["Mg", "16b", 0.0732, 0.3745, 0.283], ["Mg", "16b", 0.1126, 0.3764, 0.7501], ["Sn", "16b", 0.0693, 0.1252, 0.2067], ["Sn", "16b", 0.1151, 0.1246, 0.7473], ["Se", "16b", 0.0319, 0.1232, 0.8767], ["Se", "16b", 0.0328, 0.3758, 0.6137], ["Se", "16b", 0.037, 0.3743, 0.1026], ["Se", "16b", 0.0389, 0.1268, 0.3875], ["Se", "16b", 0.1231, 0.2147, 0.6286], ["Se", "16b", 0.1236, 0.0365, 0.6249], ["Se", "16b", 0.124, 0.0348, 0.1288], ["Se", "16b", 0.1241, 0.2146, 0.1257]], "relaxed_in": "r²SCAN+rVV10", "starting_structure": "a measured one from the Crystallography Open Database"}, "values": {"band_gap_by_r²SCAN0_in_eV": 3.8}, "notes_on_the_results": {"notes": ["Band gap (r²SCAN0): 3.80 eV, direct, at Γ. r²SCAN+rVV10's own gap is 2.40 eV, and direct."]}, "run_times": {"this_calculation": ["r²SCAN0 single point with band energies (56 atoms, 4 k-points, bands at 3 k-points): 5.5 min on 32 vCPUs (Intel Xeon)."]}}